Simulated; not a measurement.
{"material": "amorphous SiO₂/largely crystalline HfO₂ with an oxide layer of Al, at 10.9×10¹⁴ cations/cm²", "family": "thinner and thicker dipole layers between amorphous silica and largely crystalline hafnia", "design": {"dopant": "Al", "codopant": null, "share": 50, "cations": 12}, "added_cations_1e14_per_cm2": {"Al": 10.88}, "method": "Learned potentials made this structure. NEP89 quenched the two films, and PET-MAD relaxed them, and then, with every mass set to 25 u, melted the middle of the stack at 5000 K, held it at 3200 K for 4.5 ps, cooled it to 1400 K in 9 ps and then to 100 K, and relaxed it. r²SCAN at 500 eV (PAW, Γ point, dipole correction) then relaxed it for up to 12 steps, towards 0.12 eV/Å. Atoms tagged 0 stayed where the potentials put them, and those tagged 2 moved as one body. The undoped stacks' and crystalline oxides' values were calculated beforehand in the DFT code, with the same PAW files. A threshold shift is the vacuum step of a blank, which is the same stack with a layer of HfO₂, less this stack's. The blank's layer has as many cations as this one. What HSE06 adds to the blank is taken from a blank with eight. No cell was tested for whether bonds still join the silica to the hafnia.", "check_against_measurements": "At this dose the method failed its check. With La, Al and Y, mean shifts from the blank were 0.37 V off, where predicting no shift gives 0.29, though the three came out in the measured order. From the stack with no layer, which wasn't the check's zero, they were 0.20 V off. The measured values were interpolated or scaled from other doses, and the other elements and quantities are unchecked at this one. Measured with Al alone, in other stacks: +40 mV for each 10¹⁴/cm² (Suarez-Segovia et al., IEEE Electron Device Letters), and +0.12 V for 0.56 nm of its oxide (Zheng et al., IEEE Transactions on Electron Devices, 2022).", "limits": "There is no silicon channel, gate metal or fixed charge, and the layer was put at the interface by hand. The potentials have no explicit long-range electrostatics. PET-MAD's energies favour large dipoles more than r²SCAN's do, so it probably exaggerates differences between layers. The slab's free faces can set its gap. The melt's height is fixed by an assumed volume for each oxide, which the added thickness mostly repeats.", "note": "This is one small glass. Its step scatters from glass to glass by 0.6 to 1.2 V, depending on the layer, so only the mean of many is a prediction. A state's shares are as the DFT code divides it among the atoms, and another division would give other shares.", "zero_of_the_shifts": "The blank only adds HfO₂ to HfO₂, which should shift nothing, yet its vacuum step lies 0.41 ± 0.05 V from that of the stack with no layer, for an unknown cause. So the zero of these shifts is unsure by about that much, and those from the blank were mostly more negative than the measured ones.", "threshold_shift_of_all_cells_V": {"mean": 0.295, "standard_error": 0.088, "cells": 125, "mean_from_the_stack_with_no_layer": 0.718}, "r2SCAN": {"vacuum_step_hafnia_less_silica_eV": -2.76, "slab_gap_eV": 3.438, "highest_filled_state_shares": {"O": 0.96, "Si": 0.02, "Hf": 0.0, "Al": 0.02}, "lowest_empty_state_shares": {"O": 0.39, "Si": 0.0, "Hf": 0.61, "Al": 0.0}, "threshold_shift_V": 0.509, "largest_force_left_eV_per_angstrom": 0.11, "dopants": {"Al": {"effective_coordination_number": 4.01, "oxygen_bond_angstrom": 1.785, "share_of_its_oxygens_on_Si": 0.42, "share_of_its_oxygens_on_Hf": 0.48}}, "Si_O_Si_bridges": 41, "oxygens_on_one_Si": 15, "O_O_bonds": 0}, "structure_from_the_learned_potentials": {"cell_angstrom": [10.5, 10.5, 29.0], "elements": "O O O O O Si Si Si Si O Si Si O O O O O O O O Si Si O O Si Si O O O O Si O O Si Si O O Si O O Si Si Si Si O Si O O O O O O Si Si O O O Si O O O O O Si O O O O O Si O O Hf O Hf Hf Hf Hf O O O O O O O O O O O Hf O O O O O O O O O O O O O O Hf Hf Hf O O O O O Hf Hf Hf O O O O O Hf Hf Hf Hf Hf Hf O Hf O Hf Hf O O O O O Hf Hf O O Hf O O O O O O Al Al O Al Al O O Al Al O Al O O O Al O Al O O O O O Al O Al Al O", "tags": "011010011110010011100101011000111100001111111011100001110000000000111001221111211121211221222121121212211212212121211212122122221122111121222112111111111111111111111111111111", "positions_angstrom": [[1.5, 6.109, 8.398], [0.048, 1.226, 11.467], [9.09, 9.524, 11.655], [9.453, 1.032, 5.072], [9.923, 5.447, 9.537], [4.208, 8.184, 6.077], [9.647, 2.476, 5.866], [8.75, 8.106, 17.203], [9.128, 8.01, 11.121], [3.587, 9.314, 10.212], [7.512, 3.784, 9.273], [3.072, 6.487, 8.265], [7.533, 4.379, 7.768], [7.586, 7.443, 10.994], [8.498, 3.562, 5.453], [2.8, 2.696, 7.391], [2.105, 1.295, 9.612], [1.033, 3.429, 10.403], [5.39, 5.547, 11.941], [9.347, 2.106, 7.43], [7.524, 4.675, 6.182], [10.073, 4.114, 10.461], [7.769, 8.031, 7.51], [2.433, 1.783, 12.129], [6.704, 9.218, 7.54], [0.034, 6.718, 8.757], [0.49, 4.823, 16.654], [3.265, 4.152, 5.306], [8.193, 6.123, 5.797], [9.105, 8.671, 5.27], [1.412, 1.926, 10.924], [4.424, 8.795, 14.909], [9.113, 0.415, 9.53], [6.364, 1.809, 11.13], [9.963, 10.041, 5.583], [0.976, 9.902, 5.064], [5.645, 8.907, 6.355], [2.952, 1.328, 8.255], [5.571, 0.426, 10.868], [1.7, 2.584, 15.108], [6.814, 6.025, 11.356], [3.623, 7.873, 11.01], [9.129, 0.557, 11.122], [7.007, 5.62, 14.254], [9.911, 7.142, 12.295], [2.338, 2.895, 5.834], [7.859, 1.391, 11.658], [3.687, 6.762, 9.774], [7.165, 5.095, 10.131], [3.351, 7.867, 7.43], [0.69, 3.065, 5.702], [9.98, 10.101, 7.205], [4.397, 5.188, 5.945], [4.853, 10.152, 9.655], [5.894, 9.136, 8.941], [7.701, 5.747, 12.76], [5.934, 4.643, 5.742], [2.359, 10.478, 5.679], [3.961, 5.355, 7.513], [3.424, 9.337, 5.257], [2.252, 0.192, 7.311], [2.692, 1.472, 5.084], [4.458, 0.77, 8.519], [8.807, 7.499, 6.403], [10.143, 7.243, 7.267], [4.354, 6.725, 5.33], [10.076, 7.919, 9.783], [8.936, 3.195, 9.767], [6.483, 2.602, 9.677], [9.003, 0.622, 7.987], [7.481, 0.161, 7.557], [2.309, 7.522, 11.861], [4.056, 5.118, 23.508], [5.206, 3.367, 23.932], [8.376, 8.918, 19.949], [4.164, 4.643, 18.153], [2.013, 4.67, 15.048], [0.535, 0.118, 18.481], [10.456, 3.377, 23.936], [1.752, 10.474, 20.093], [4.336, 2.987, 19.181], [7.999, 6.638, 17.235], [2.764, 3.374, 23.883], [10.229, 7.264, 16.448], [5.527, 5.118, 22.118], [6.988, 3.274, 20.357], [9.799, 8.452, 18.499], [5.526, 8.62, 22.116], [10.453, 10.376, 23.931], [5.714, 0.161, 18.286], [8.011, 10.374, 23.882], [8.053, 8.624, 21.924], [5.527, 1.621, 22.114], [4.347, 0.159, 19.892], [2.761, 10.371, 23.879], [9.556, 0.041, 20.002], [6.187, 5.109, 18.728], [2.805, 1.626, 21.924], [1.532, 3.15, 20.258], [2.804, 8.625, 21.919], [6.181, 10.415, 16.271], [5.203, 10.37, 23.929], [5.201, 6.868, 23.931], [2.238, 5.168, 18.536], [6.032, 7.154, 18.488], [1.392, 10.376, 22.406], [3.004, 1.73, 19.824], [8.055, 5.122, 21.927], [10.452, 6.873, 23.932], [8.838, 9.173, 15.923], [8.009, 6.877, 23.882], [4.849, 6.387, 17.038], [6.645, 3.37, 22.407], [8.312, 1.728, 19.875], [1.395, 3.377, 22.408], [4.82, 8.826, 18.19], [7.501, 6.958, 20.095], [8.056, 1.626, 21.926], [9.808, 1.755, 18.092], [8.013, 3.374, 23.883], [0.939, 6.642, 18.083], [4.054, 8.619, 23.505], [9.304, 8.623, 23.51], [7.979, 4.899, 19.673], [6.641, 6.87, 22.407], [9.307, 5.123, 23.511], [2.76, 6.875, 23.875], [4.059, 1.62, 23.507], [10.061, 5.629, 19.029], [0.447, 3.608, 18.632], [6.642, 10.372, 22.406], [0.276, 8.625, 22.12], [0.72, 5.712, 13.846], [7.212, 1.601, 18.159], [6.103, 6.985, 14.523], [1.962, 7.965, 19.089], [9.308, 1.626, 23.511], [3.587, 8.716, 19.87], [0.277, 1.629, 22.12], [2.805, 5.12, 21.922], [1.39, 6.874, 22.403], [0.988, 9.812, 16.785], [3.726, 1.194, 14.814], [0.276, 5.124, 22.118], [8.604, 3.968, 17.404], [1.818, 1.876, 18.01], [8.381, 1.414, 15.5], [2.809, 2.202, 13.712], [2.905, 1.986, 16.408], [0.886, 8.668, 14.11], [9.219, 5.398, 16.516], [4.543, 10.409, 15.637], [3.378, 3.91, 13.611], [3.506, 3.696, 16.554], [1.1, 7.358, 13.05], [8.414, 2.241, 16.97], [6.882, 9.708, 13.789], [7.598, 10.406, 15.191], [4.004, 0.727, 17.211], [4.883, 8.092, 12.042], [2.983, 6.341, 15.202], [4.489, 7.099, 15.485], [4.675, 7.069, 19.978], [9.551, 5.561, 13.142], [6.034, 4.396, 14.421], [9.44, 3.403, 19.976], [7.406, 8.845, 18.106], [9.73, 4.314, 12.0], [5.571, 2.687, 12.196], [5.025, 4.133, 12.957], [6.954, 10.371, 20.204], [5.654, 8.566, 13.51], [0.166, 8.877, 15.586], [8.572, 5.466, 14.854]]}, "structure_after_r2SCAN": {"cell_angstrom": [10.5, 10.5, 29.0], "elements": "O O O O O Si Si Si Si O Si Si O O O O O O O O Si Si O O Si Si O O O O Si O O Si Si O O Si O O Si Si Si Si O Si O O O O O O Si Si O O O Si O O O O O Si O O O O O Si O O Hf O Hf Hf Hf Hf O O O O O O O O O O O Hf O O O O O O O O O O O O O O Hf Hf Hf O O O O O Hf Hf Hf O O O O O Hf Hf Hf Hf Hf Hf O Hf O Hf Hf O O O O O Hf Hf O O Hf O O O O O O Al Al O Al Al O O Al Al O Al O O O Al O Al O O O O O Al O Al Al O", "tags": "011010011110010011100101011000111100001111111011100001110000000000111001221111211121211221222121121212211212212121211212122122221122111121222112111111111111111111111111111111", "positions_angstrom": [[1.5, 6.109, 8.398], [0.095, 1.375, 11.462], [9.198, 9.653, 11.664], [9.453, 1.032, 5.072], [9.931, 5.59, 9.609], [4.208, 8.184, 6.077], [9.647, 2.476, 5.866], [9.057, 8.531, 17.065], [9.242, 8.166, 11.061], [3.629, 9.381, 10.217], [7.56, 3.862, 9.284], [3.072, 6.487, 8.265], [7.533, 4.379, 7.768], [7.705, 7.597, 10.918], [8.498, 3.562, 5.453], [2.8, 2.696, 7.391], [2.127, 1.33, 9.629], [1.092, 3.54, 10.326], [5.527, 5.732, 11.91], [9.347, 2.106, 7.43], [7.524, 4.675, 6.182], [10.14, 4.225, 10.468], [7.769, 8.031, 7.51], [2.476, 2.009, 12.118], [6.704, 9.218, 7.54], [0.073, 6.795, 8.755], [0.777, 5.203, 16.556], [3.265, 4.152, 5.306], [8.193, 6.123, 5.797], [9.105, 8.671, 5.27], [1.462, 2.056, 10.897], [4.664, 9.15, 14.831], [9.124, 0.48, 9.536], [6.421, 1.901, 11.142], [9.963, 10.041, 5.583], [0.976, 9.902, 5.064], [5.645, 8.907, 6.355], [2.952, 1.328, 8.255], [5.61, 0.523, 10.879], [1.933, 2.926, 15.084], [6.942, 6.183, 11.291], [3.74, 7.934, 10.981], [9.192, 0.681, 11.115], [7.171, 5.885, 14.181], [10.032, 7.305, 12.233], [2.338, 2.895, 5.834], [7.917, 1.496, 11.67], [3.736, 6.807, 9.757], [7.234, 5.213, 10.089], [3.351, 7.867, 7.43], [0.69, 3.065, 5.702], [9.98, 10.101, 7.205], [4.397, 5.188, 5.945], [4.903, 10.208, 9.667], [5.931, 9.165, 8.97], [7.853, 5.904, 12.68], [5.934, 4.643, 5.742], [2.359, 10.478, 5.679], [3.961, 5.355, 7.513], [3.424, 9.337, 5.257], [2.252, 0.192, 7.311], [2.692, 1.472, 5.084], [4.458, 0.77, 8.519], [8.807, 7.499, 6.403], [10.143, 7.243, 7.267], [4.354, 6.725, 5.33], [10.189, 8.062, 9.734], [8.988, 3.304, 9.802], [6.526, 2.691, 9.7], [9.003, 0.622, 7.987], [7.481, 0.161, 7.557], [2.47, 7.555, 11.874], [4.548, 5.587, 23.356], [5.698, 3.836, 23.781], [8.766, 9.371, 19.786], [4.509, 5.05, 17.989], [2.249, 5.011, 14.949], [0.91, 0.55, 18.308], [10.948, 3.846, 23.785], [2.176, 10.893, 19.918], [4.747, 3.382, 18.987], [8.303, 7.064, 17.152], [3.256, 3.844, 23.732], [10.491, 7.656, 16.285], [6.019, 5.588, 21.967], [7.425, 3.728, 20.196], [10.139, 8.882, 18.328], [6.018, 9.089, 21.965], [10.945, 10.845, 23.78], [6.093, 0.597, 18.146], [8.503, 10.843, 23.73], [8.545, 9.093, 21.773], [6.019, 2.091, 21.962], [4.77, 0.593, 19.781], [3.253, 10.841, 23.728], [9.971, 0.489, 19.825], [6.522, 5.554, 18.619], [3.297, 2.096, 21.772], [1.989, 3.601, 20.119], [3.296, 9.095, 21.768], [6.467, 10.848, 16.13], [5.695, 10.84, 23.777], [5.693, 7.338, 23.78], [2.583, 5.584, 18.384], [6.357, 7.59, 18.38], [1.884, 10.846, 22.254], [3.421, 2.151, 19.664], [8.546, 5.592, 21.775], [10.944, 7.342, 23.781], [9.113, 9.586, 15.776], [8.501, 7.346, 23.731], [5.166, 6.8, 16.936], [7.137, 3.84, 22.255], [8.723, 2.186, 19.7], [1.887, 3.846, 22.257], [5.16, 9.263, 18.029], [7.856, 7.416, 19.982], [8.548, 2.095, 21.774], [10.17, 2.2, 17.907], [8.505, 3.843, 23.732], [1.307, 7.074, 17.877], [4.546, 9.089, 23.353], [9.796, 9.092, 23.358], [8.37, 5.356, 19.468], [7.133, 7.339, 22.256], [9.799, 5.592, 23.359], [3.252, 7.344, 23.724], [4.551, 2.089, 23.356], [10.416, 6.096, 18.849], [0.863, 4.051, 18.508], [7.134, 10.841, 22.255], [0.768, 9.095, 21.968], [0.87, 5.976, 13.811], [7.591, 2.012, 18.005], [6.275, 7.263, 14.408], [2.297, 8.378, 18.941], [9.8, 2.095, 23.36], [3.929, 9.182, 19.686], [0.769, 2.098, 21.969], [3.297, 5.59, 21.77], [1.882, 7.344, 22.252], [1.292, 10.207, 16.603], [3.961, 1.535, 14.719], [0.767, 5.594, 21.966], [8.874, 4.397, 17.298], [2.165, 2.292, 17.902], [8.661, 1.807, 15.333], [2.962, 2.495, 13.642], [3.214, 2.37, 16.303], [1.038, 9.002, 13.905], [9.508, 5.825, 16.406], [4.816, 10.774, 15.539], [3.548, 4.203, 13.519], [3.809, 4.076, 16.43], [1.193, 7.594, 12.972], [8.759, 2.663, 16.794], [7.075, 9.998, 13.701], [7.856, 10.8, 15.021], [4.316, 1.133, 17.125], [5.023, 8.245, 11.994], [3.123, 6.732, 15.302], [4.684, 7.463, 15.401], [5.02, 7.551, 19.874], [9.703, 5.741, 13.087], [6.216, 4.648, 14.386], [9.868, 3.859, 19.832], [7.74, 9.293, 17.974], [9.894, 4.426, 12.032], [5.675, 2.813, 12.227], [5.216, 4.321, 12.917], [7.384, 10.839, 20.066], [5.844, 8.862, 13.383], [0.424, 9.283, 15.411], [8.745, 5.789, 14.786]]}, "run_times": ["melt and quench of 2 cells with the learned potential PET-MAD, 64 runs (174 atoms): 3,056 to 6,190 s each on 4 vCPUs (AMD EPYC).", "r²SCAN relaxation, 128 runs (174 atoms): 103 to 1,002 s each on 16 vCPUs (AMD EPYC, Intel Xeon).", "HSE06 single point, 4 runs (174 atoms): 357 to 930 s each on 16 vCPUs (AMD EPYC, Intel Xeon)."]}